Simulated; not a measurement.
{"material": "amorphous Hf₀.₉Al₀.₁O₁.₁₉N₀.₅₁ on Ga₂AsP", "family": "amorphous insulators on silicon, germanium and other cubic channels", "design": {"channel": "Ga2AsP", "host": "Hf", "guest": "Al", "share": 0.1, "nitrogen": 0.3}, "what": "one periodic stack of amorphous Hf₀.₉Al₀.₁O₁.₁₉N₀.₅₁ and Ga₂AsP(001), with two interfaces", "formula": "Al5Ga48Hf42As20N27O63P20", "method": "A stack is periodic, with two abrupt interfaces on Ga₂AsP(001), and has no native oxide, interlayer, hydrogen or fixed charge. Both of the channel's faces end in Ga. The insulator has just enough extra anions to take the electrons of the faces' cut bonds. The channel is an unstrained, ordered cell of eight atoms, and not a random alloy. The insulator was melted and quenched between the faces by the learned potential PET-MAD, with every mass set to 25 u, under restraints that keep the channel whole, its back bonds free of anions, the anions apart and the film unpolarised. Then r²SCAN relaxed it for up to about eight steps at one k-point, with the channel's inner planes held, and lined up the two sides by the potentials at their atoms. The insulator's edges are medians over 6 cells of the glass alone, which PET-MAD quenched and r²SCAN relaxed. They are from PBE0 with 1/ε∞ of exact exchange, in one snapshot of PET-MAD's zero-point and 300 K vibrations. The channel's edges are HSE06's at r²SCAN's lattice, with the valence edge raised as spin–orbit coupling raises r²SCAN's. The code is our DFT code, but for the channel's lattice and spin–orbit shift and the glass's ε∞, which are VASP's.", "check_against_measurements": {"summary": "This method failed its check, against internal photoemission from one group on 12 channels and photoemission from seven groups on silicon. Between channels, a change in the insulator's conduction edge over the channel's valence edge was 0.68 eV off (root mean square), where 0.5 was allowed and predicting no change gives 0.70. A change of insulator was 0.69 eV off for electrons, against 0.64, and 0.87 for holes, against 0.92. Without silica, both were about twice as far off as predicting no change. Against internal photoemission, the conduction edges of insulators other than silica lay 0.5 eV too low on silicon, on average, and 0.5 eV too high on germanium. Barriers for holes were 0.7 eV too high on average, and Al₂O₃'s and HfO₂'s on silicon 0.9 to 2.3 eV too high. Nine of the alloy channels weren't compared, SiGe among them. The channel's gap, which the barrier for electrons subtracts, is unchecked, as are the density, the permittivity and the bonds.", "properties": {}}, "caveats": ["The potential feels no long-range field, and it sets where the ions near the interface end up, and so the interface's dipole. Melting eight pairs again in r²SCAN moved their mean barriers by up to 0.7 eV, and the standard errors leave that out.", "A stack has a gap if r²SCAN gives it over 0.3 eV at its one k-point. The others are averaged in, and the mean is unsound if they are the majority.", "By our own rule, a cell is partly crystallised if its cations' strongest Bragg peak is over half a perfect crystal's. Glassy ones have 0.15 to 0.4 of it, and some lie between.", "The hybrid's gaps of these glasses can miss those of real films by about 2 eV either way. Silica's is 9.9 eV against a measured 8.9 (Afanas'ev and Stesmans, 2000)."], "this_stack": {"electron_barrier_ev": 0.533, "hole_barrier_ev": 2.033, "r2scan_gap_at_one_k_point_ev": 1.71}, "mean_of_all_stacks": {"electron_barrier_ev": 0.933, "hole_barrier_ev": 1.633, "percent_with_a_gap": 90.0}, "partly_crystallised": false, "strongest_bragg_peak_of_the_cations": 0.279, "mean_atom_of_the_channel_faces": {"bonds_to_insulator_anions": 1.938, "bonds_to_insulator_cations": 0.0, "bonds_along_the_face": 0.0, "share_with_under_four_bonds": 0.125}, "largest_force_left_ev_angstrom": 0.075, "quench_ps": 13.8, "structure_from_learned_potential": {"lattice_angstrom": [[11.115, 0.0, 0.0], [0.0, 11.115, 0.0], [0.0, 0.0, 30.359]], "sites_fractional": [["Ga", 0.0136, 0.9917, 0.4575], ["Ga", 0.2183, 0.227, 0.4542], ["Ga", 0.999, 0.4939, 0.4603], ["Ga", 0.2146, 0.7252, 0.4724], ["Ga", 0.5289, 0.0418, 0.4533], ["Ga", 0.7686, 0.2494, 0.453], ["Ga", 0.5009, 0.4667, 0.466], ["Ga", 0.7919, 0.7696, 0.4544], ["P", 0.1251, 0.3789, 0.4122], ["As", 0.3725, 0.1284, 0.4098], ["P", 0.1313, 0.8616, 0.4146], ["As", 0.375, 0.6197, 0.4242], ["P", 0.6314, 0.374, 0.4131], ["As", 0.8856, 0.1159, 0.4086], ["P", 0.6294, 0.8757, 0.4153], ["As", 0.8832, 0.6199, 0.4089], ["Ga", 0.0066, 0.2519, 0.3658], ["Ga", 0.2446, 0.9934, 0.3671], ["Ga", 0.0089, 0.7513, 0.3656], ["Ga", 0.2529, 0.5043, 0.3695], ["Ga", 0.5068, 0.254, 0.3659], ["Ga", 0.7445, 0.9991, 0.3658], ["Ga", 0.4998, 0.7458, 0.3712], ["Ga", 0.7438, 0.501, 0.3658], ["P", 0.125, 0.125, 0.3204], ["As", 0.375, 0.375, 0.3204], ["P", 0.125, 0.625, 0.3204], ["As", 0.375, 0.875, 0.3204], ["P", 0.625, 0.125, 0.3204], ["As", 0.875, 0.375, 0.3204], ["P", 0.625, 0.625, 0.3204], ["As", 0.875, 0.875, 0.3204], ["Ga", 0.0044, 0.0, 0.2746], ["Ga", 0.2456, 0.25, 0.2746], ["Ga", 0.0044, 0.5, 0.2746], ["Ga", 0.2456, 0.75, 0.2746], ["Ga", 0.5044, 0.0, 0.2746], ["Ga", 0.7456, 0.25, 0.2746], ["Ga", 0.5044, 0.5, 0.2746], ["Ga", 0.7456, 0.75, 0.2746], ["P", 0.125, 0.375, 0.2288], ["As", 0.375, 0.125, 0.2288], ["P", 0.125, 0.875, 0.2288], ["As", 0.375, 0.625, 0.2288], ["P", 0.625, 0.375, 0.2288], ["As", 0.875, 0.125, 0.2288], ["P", 0.625, 0.875, 0.2288], ["As", 0.875, 0.625, 0.2288], ["Ga", 0.0044, 0.25, 0.1831], ["Ga", 0.2456, 0.0, 0.1831], ["Ga", 0.0044, 0.75, 0.1831], ["Ga", 0.2456, 0.5, 0.1831], ["Ga", 0.5044, 0.25, 0.1831], ["Ga", 0.7456, 0.0, 0.1831], ["Ga", 0.5044, 0.75, 0.1831], ["Ga", 0.7456, 0.5, 0.1831], ["P", 0.125, 0.125, 0.1373], ["As", 0.375, 0.375, 0.1373], ["P", 0.125, 0.625, 0.1373], ["As", 0.375, 0.875, 0.1373], ["P", 0.625, 0.125, 0.1373], ["As", 0.875, 0.375, 0.1373], ["P", 0.625, 0.625, 0.1373], ["As", 0.875, 0.875, 0.1373], ["Ga", 0.9984, 0.0048, 0.0945], ["Ga", 0.2532, 0.252, 0.0881], ["Ga", 0.0061, 0.4996, 0.0924], ["Ga", 0.2556, 0.7418, 0.091], ["Ga", 0.4996, 0.003, 0.0896], ["Ga", 0.7541, 0.2379, 0.0918], ["Ga", 0.5022, 0.4991, 0.0894], ["Ga", 0.7455, 0.7517, 0.0904], ["P", 0.1291, 0.3881, 0.0437], ["As", 0.383, 0.1302, 0.0378], ["P", 0.1251, 0.8811, 0.0526], ["As", 0.3616, 0.6105, 0.0386], ["P", 0.6334, 0.3655, 0.0509], ["As", 0.8676, 0.1026, 0.0438], ["P", 0.6229, 0.8793, 0.0435], ["As", 0.8734, 0.6179, 0.0445], ["Ga", 0.0046, 0.2452, 0.0121], ["Ga", 0.2141, 0.0207, 0.005], ["Ga", 0.0285, 0.7342, 0.0133], ["Ga", 0.1854, 0.5251, 0.9816], ["Ga", 0.5331, 0.262, 0.9935], ["Ga", 0.7014, 0.0072, 0.9861], ["Ga", 0.5261, 0.7225, 0.0066], ["Ga", 0.7628, 0.4643, 0.0014], ["O", 0.466, 0.9655, 0.8898], ["O", 0.8658, 0.1233, 0.5368], ["O", 0.8961, 0.3369, 0.9788], ["O", 0.5041, 0.7289, 0.9451], ["Hf", 0.5693, 0.6617, 0.6952], ["Hf", 0.566, 0.5316, 0.9363], ["Hf", 0.6467, 0.614, 0.8195], ["Hf", 0.7785, 0.4335, 0.5357], ["O", 0.6627, 0.3189, 0.7214], ["N", 0.1649, 0.3479, 0.5356], ["N", 0.0493, 0.8419, 0.5759], ["Hf", 0.0753, 0.9738, 0.8031], ["Hf", 0.4321, 0.8881, 0.5437], ["O", 0.096, 0.3034, 0.6963], ["O", 0.5107, 0.5155, 0.7326], ["O", 0.1071, 0.4363, 0.6244], ["Hf", 0.1273, 0.7712, 0.6334], ["Hf", 0.2889, 0.7544, 0.7345], ["N", 0.4786, 0.7198, 0.5682], ["N", 0.1128, 0.6752, 0.9655], ["O", 0.1189, 0.1468, 0.9791], ["N", 0.7535, 0.6278, 0.6921], ["N", 0.7319, 0.4688, 0.7912], ["N", 0.0813, 0.6251, 0.5007], ["O", 0.2617, 0.7513, 0.8754], ["Hf", 0.7457, 0.8824, 0.638], ["O", 0.411, 0.5362, 0.8995], ["N", 0.6623, 0.1671, 0.9698], ["N", 0.4857, 0.7629, 0.8327], ["O", 0.6376, 0.228, 0.8101], ["Al", 0.4111, 0.4533, 0.69], ["O", 0.4612, 0.074, 0.699], ["O", 0.0048, 0.6459, 0.6526], ["N", 0.399, 0.2935, 0.7564], ["O", 0.1757, 0.2405, 0.8903], ["O", 0.8889, 0.1755, 0.6613], ["O", 0.1077, 0.3665, 0.7923], ["N", 0.1009, 0.1261, 0.4823], ["N", 0.8778, 0.2493, 0.7573], ["Hf", 0.5366, 0.3962, 0.6009], ["N", 0.189, 0.1161, 0.7841], ["O", 0.7031, 0.0076, 0.7545], ["Hf", 0.347, 0.3611, 0.9066], ["O", 0.8576, 0.9929, 0.6046], ["N", 0.4633, 0.379, 0.957], ["O", 0.6716, 0.2952, 0.5492], ["O", 0.9773, 0.8007, 0.7893], ["Hf", 0.5746, 0.2054, 0.682], ["N", 0.7193, 0.9141, 0.934], ["O", 0.8906, 0.319, 0.5852], ["N", 0.9698, 0.5662, 0.7454], ["O", 0.6569, 0.2792, 0.6303], ["O", 0.6936, 0.0646, 0.6632], ["Hf", 0.6487, 0.685, 0.5508], ["O", 0.1828, 0.4425, 0.9277], ["O", 0.845, 0.8783, 0.6933], ["O", 0.9778, 0.87, 0.8938], ["Hf", 0.4174, 0.9124, 0.6648], ["O", 0.4495, 0.258, 0.5639], ["N", 0.4566, 0.0193, 0.8029], ["N", 0.4935, 0.5498, 0.6482], ["O", 0.7313, 0.1475, 0.8779], ["O", 0.9218, 0.3243, 0.8647], ["Hf", 0.7888, 0.2522, 0.9343], ["O", 0.6941, 0.513, 0.5931], ["Hf", 0.3622, 0.62, 0.8437], ["O", 0.4603, 0.0483, 0.5113], ["Hf", 0.0931, 0.3999, 0.8654], ["Hf", 0.8343, 0.5837, 0.631], ["Al", 0.5589, 0.1695, 0.5341], ["O", 0.3731, 0.4695, 0.5752], ["Al", 0.0184, 0.9907, 0.5987], ["O", 0.9239, 0.1107, 0.9225], ["O", 0.66, 0.6416, 0.8837], ["O", 0.929, 0.0723, 0.8299], ["Hf", 0.1083, 0.5094, 0.5601], ["Hf", 0.948, 0.7408, 0.5357], ["N", 0.2543, 0.6194, 0.7857], ["Hf", 0.3434, 0.9044, 0.8427], ["Hf", 0.3724, 0.6357, 0.6084], ["N", 0.7858, 0.7424, 0.5961], ["O", 0.6076, 0.5119, 0.5142], ["O", 0.1957, 0.6428, 0.5905], ["O", 0.0465, 0.5712, 0.8529], ["Hf", 0.8293, 0.9754, 0.8859], ["O", 0.629, 0.8565, 0.5244], ["O", 0.1759, 0.9818, 0.8637], ["N", 0.2577, 0.4989, 0.708], ["Hf", 0.7771, 0.1672, 0.5999], ["Hf", 0.3535, 0.1076, 0.756], ["O", 0.9285, 0.5499, 0.5668], ["O", 0.2748, 0.9617, 0.7132], ["Hf", 0.5521, 0.1095, 0.856], ["Al", 0.1159, 0.9474, 0.7052], ["Hf", 0.0827, 0.5015, 0.6879], ["O", 0.4445, 0.2328, 0.8754], ["N", 0.3088, 0.7585, 0.6597], ["Hf", 0.1031, 0.0938, 0.9144], ["O", 0.7879, 0.6619, 0.5059], ["Hf", 0.0621, 0.2177, 0.752], ["Hf", 0.1298, 0.7996, 0.9166], ["O", 0.3927, 0.9558, 0.6029], ["O", 0.4483, 0.3217, 0.6583], ["Hf", 0.0183, 0.2309, 0.5263], ["N", 0.8968, 0.3624, 0.4898], ["O", 0.2998, 0.8248, 0.5092], ["N", 0.0069, 0.0322, 0.7377], ["N", 0.474, 0.7965, 0.7337], ["Hf", 0.8635, 0.7299, 0.7341], ["O", 0.0606, 0.1458, 0.5906], ["O", 0.4999, 0.5065, 0.8183], ["O", 0.1094, 0.786, 0.7112], ["O", 0.6473, 0.0659, 0.5696], ["Hf", 0.5655, 0.3711, 0.7771], ["Hf", 0.75, 0.9984, 0.5157], ["Hf", 0.0695, 0.646, 0.7956], ["O", 0.5795, 0.8241, 0.6548], ["Hf", 0.5886, 0.8232, 0.8984], ["Hf", 0.8235, 0.4238, 0.735], ["O", 0.6828, 0.9238, 0.8449], ["Hf", 0.0132, 0.2807, 0.6339], ["O", 0.9024, 0.4296, 0.6701], ["O", 0.7155, 0.4219, 0.9388], ["O", 0.2741, 0.4351, 0.8443], ["Hf", 0.8333, 0.0695, 0.7158], ["Hf", 0.2723, 0.4272, 0.7735], ["N", 0.892, 0.8824, 0.4903], ["O", 0.0934, 0.9555, 0.649], ["Al", 0.3327, 0.3485, 0.5389], ["O", 0.3851, 0.356, 0.4848], ["O", 0.189, 0.9464, 0.9481], ["O", 0.6335, 0.592, 0.9931], ["O", 0.2268, 0.8595, 0.7903], ["N", 0.6589, 0.132, 0.481], ["Hf", 0.5865, 0.8874, 0.7808], ["O", 0.7153, 0.7399, 0.7752], ["Hf", 0.8246, 0.2277, 0.8227]]}, "structure_after_r2scan": {"lattice_angstrom": [[11.115, 0.0, 0.0], [0.0, 11.115, 0.0], [0.0, 0.0, 30.359]], "sites_fractional": [["Ga", 0.0103, 0.9964, 0.4569], ["Ga", 0.2177, 0.229, 0.4534], ["Ga", 0.9981, 0.4994, 0.4596], ["Ga", 0.214, 0.7314, 0.4711], ["Ga", 0.5302, 0.046, 0.4535], ["Ga", 0.7689, 0.2562, 0.4535], ["Ga", 0.4997, 0.4721, 0.4657], ["Ga", 0.7888, 0.7766, 0.4544], ["P", 0.1249, 0.3818, 0.4121], ["As", 0.3721, 0.1295, 0.41], ["P", 0.1291, 0.8653, 0.4142], ["As", 0.3741, 0.623, 0.4235], ["P", 0.63, 0.3769, 0.4129], ["As", 0.8833, 0.1211, 0.4084], ["P", 0.6273, 0.8788, 0.4154], ["As", 0.8799, 0.6248, 0.4091], ["Ga", 0.008, 0.2535, 0.3655], ["Ga", 0.2446, 0.9944, 0.367], ["Ga", 0.0091, 0.7517, 0.3654], ["Ga", 0.2532, 0.5056, 0.3691], ["Ga", 0.507, 0.2546, 0.366], ["Ga", 0.7447, 0.0004, 0.3659], ["Ga", 0.5001, 0.7469, 0.3709], ["Ga", 0.7439, 0.5021, 0.3658], ["P", 0.125, 0.125, 0.3204], ["As", 0.375, 0.375, 0.3204], ["P", 0.125, 0.625, 0.3204], ["As", 0.375, 0.875, 0.3204], ["P", 0.625, 0.125, 0.3204], ["As", 0.875, 0.375, 0.3204], ["P", 0.625, 0.625, 0.3204], ["As", 0.875, 0.875, 0.3204], ["Ga", 0.0044, 0.0, 0.2746], ["Ga", 0.2456, 0.25, 0.2746], ["Ga", 0.0044, 0.5, 0.2746], ["Ga", 0.2456, 0.75, 0.2746], ["Ga", 0.5044, 0.0, 0.2746], ["Ga", 0.7456, 0.25, 0.2746], ["Ga", 0.5044, 0.5, 0.2746], ["Ga", 0.7456, 0.75, 0.2746], ["P", 0.125, 0.375, 0.2288], ["As", 0.375, 0.125, 0.2288], ["P", 0.125, 0.875, 0.2288], ["As", 0.375, 0.625, 0.2288], ["P", 0.625, 0.375, 0.2288], ["As", 0.875, 0.125, 0.2288], ["P", 0.625, 0.875, 0.2288], ["As", 0.875, 0.625, 0.2288], ["Ga", 0.0044, 0.25, 0.1831], ["Ga", 0.2456, 0.0, 0.1831], ["Ga", 0.0044, 0.75, 0.1831], ["Ga", 0.2456, 0.5, 0.1831], ["Ga", 0.5044, 0.25, 0.1831], ["Ga", 0.7456, 0.0, 0.1831], ["Ga", 0.5044, 0.75, 0.1831], ["Ga", 0.7456, 0.5, 0.1831], ["P", 0.125, 0.125, 0.1373], ["As", 0.375, 0.375, 0.1373], ["P", 0.125, 0.625, 0.1373], ["As", 0.375, 0.875, 0.1373], ["P", 0.625, 0.125, 0.1373], ["As", 0.875, 0.375, 0.1373], ["P", 0.625, 0.625, 0.1373], ["As", 0.875, 0.875, 0.1373], ["Ga", 0.9974, 0.0057, 0.0941], ["Ga", 0.2505, 0.253, 0.0882], ["Ga", 0.0058, 0.5006, 0.0922], ["Ga", 0.2532, 0.7434, 0.091], ["Ga", 0.4983, 0.0046, 0.0896], ["Ga", 0.7514, 0.2393, 0.0916], ["Ga", 0.5009, 0.5009, 0.0893], ["Ga", 0.7438, 0.7527, 0.0907], ["P", 0.1281, 0.39, 0.0431], ["As", 0.3794, 0.1319, 0.0375], ["P", 0.125, 0.8835, 0.0521], ["As", 0.3582, 0.6127, 0.038], ["P", 0.6305, 0.3679, 0.0506], ["As", 0.8658, 0.1042, 0.043], ["P", 0.622, 0.881, 0.0437], ["As", 0.8713, 0.6195, 0.0446], ["Ga", 0.001, 0.2498, 0.0115], ["Ga", 0.2109, 0.0233, 0.0035], ["Ga", 0.0245, 0.7381, 0.0133], ["Ga", 0.1821, 0.531, 0.9814], ["Ga", 0.5271, 0.2647, 0.994], ["Ga", 0.7002, 0.0102, 0.9865], ["Ga", 0.5235, 0.7255, 0.0066], ["Ga", 0.761, 0.4669, 0.0012], ["O", 0.4567, 0.9694, 0.8891], ["O", 0.8641, 0.134, 0.536], ["O", 0.8905, 0.3416, 0.9787], ["O", 0.5012, 0.734, 0.9449], ["Hf", 0.5695, 0.667, 0.6952], ["Hf", 0.5633, 0.5354, 0.9365], ["Hf", 0.6418, 0.6194, 0.819], ["Hf", 0.7781, 0.4425, 0.5351], ["O", 0.6581, 0.3266, 0.7205], ["N", 0.1622, 0.356, 0.5352], ["N", 0.0439, 0.8512, 0.5752], ["Hf", 0.0642, 0.9814, 0.8028], ["Hf", 0.43, 0.8961, 0.5427], ["O", 0.0966, 0.3118, 0.6967], ["O", 0.5076, 0.5215, 0.731], ["O", 0.1056, 0.4461, 0.6243], ["Hf", 0.1214, 0.7806, 0.6328], ["Hf", 0.2837, 0.7544, 0.7323], ["N", 0.4748, 0.7273, 0.567], ["N", 0.1067, 0.6806, 0.9648], ["O", 0.1153, 0.1505, 0.9783], ["N", 0.7524, 0.6207, 0.6944], ["N", 0.7277, 0.4722, 0.7919], ["N", 0.0805, 0.6311, 0.4998], ["O", 0.2581, 0.7575, 0.8759], ["Hf", 0.7387, 0.8971, 0.637], ["O", 0.4118, 0.5369, 0.898], ["N", 0.656, 0.1696, 0.9696], ["N", 0.4806, 0.7695, 0.832], ["O", 0.628, 0.2331, 0.8091], ["Al", 0.4059, 0.4644, 0.6887], ["O", 0.4524, 0.0838, 0.6968], ["O", 0.9995, 0.6542, 0.6521], ["N", 0.3938, 0.2999, 0.7552], ["O", 0.1639, 0.2475, 0.8896], ["O", 0.8866, 0.1845, 0.6604], ["O", 0.1033, 0.3715, 0.7921], ["N", 0.0994, 0.1304, 0.4817], ["N", 0.8713, 0.2557, 0.756], ["Hf", 0.5341, 0.4072, 0.5995], ["N", 0.183, 0.1192, 0.7822], ["O", 0.6957, 0.0129, 0.7532], ["Hf", 0.3418, 0.3662, 0.9065], ["O", 0.8538, 0.0038, 0.6034], ["N", 0.4592, 0.3828, 0.9568], ["O", 0.6719, 0.3025, 0.5486], ["O", 0.9601, 0.811, 0.7885], ["Hf", 0.5662, 0.2172, 0.681], ["N", 0.7126, 0.9217, 0.9329], ["O", 0.8889, 0.3298, 0.585], ["N", 0.9701, 0.5777, 0.746], ["O", 0.6508, 0.2897, 0.6297], ["O", 0.6884, 0.0773, 0.6629], ["Hf", 0.6457, 0.6925, 0.5509], ["O", 0.1792, 0.4493, 0.9275], ["O", 0.8373, 0.8821, 0.6914], ["O", 0.9743, 0.8833, 0.8924], ["Hf", 0.4133, 0.9192, 0.6644], ["O", 0.4489, 0.268, 0.5628], ["N", 0.4475, 0.0237, 0.802], ["N", 0.4918, 0.5601, 0.647], ["O", 0.7242, 0.1573, 0.8771], ["O", 0.9173, 0.3368, 0.8622], ["Hf", 0.7809, 0.2557, 0.9347], ["O", 0.6934, 0.5211, 0.5926], ["Hf", 0.3584, 0.6266, 0.8439], ["O", 0.4597, 0.0573, 0.5109], ["Hf", 0.0876, 0.4085, 0.8644], ["Hf", 0.8314, 0.592, 0.6307], ["Al", 0.5586, 0.1774, 0.5337], ["O", 0.3673, 0.4789, 0.5742], ["Al", 0.0145, 0.0001, 0.5987], ["O", 0.9163, 0.1181, 0.9222], ["O", 0.6554, 0.648, 0.8828], ["O", 0.9207, 0.0833, 0.8287], ["Hf", 0.108, 0.5172, 0.56], ["Hf", 0.9484, 0.7464, 0.5346], ["N", 0.2523, 0.6239, 0.7862], ["Hf", 0.3351, 0.9117, 0.8424], ["Hf", 0.3684, 0.6451, 0.6074], ["N", 0.7791, 0.7499, 0.5978], ["O", 0.6038, 0.5177, 0.5146], ["O", 0.1911, 0.6545, 0.5895], ["O", 0.0496, 0.5846, 0.8523], ["Hf", 0.8221, 0.9846, 0.8847], ["O", 0.6263, 0.8646, 0.5248], ["O", 0.1723, 0.9921, 0.8624], ["N", 0.2551, 0.5165, 0.7081], ["Hf", 0.7742, 0.1798, 0.5997], ["Hf", 0.3478, 0.1127, 0.7546], ["O", 0.9279, 0.5588, 0.5663], ["O", 0.2699, 0.9633, 0.7141], ["Hf", 0.5459, 0.1146, 0.8553], ["Al", 0.1105, 0.9537, 0.7052], ["Hf", 0.079, 0.5117, 0.6881], ["O", 0.4366, 0.235, 0.8751], ["N", 0.3021, 0.7666, 0.6584], ["Hf", 0.0952, 0.0991, 0.9139], ["O", 0.7854, 0.6684, 0.5061], ["Hf", 0.0562, 0.2264, 0.7518], ["Hf", 0.1232, 0.8033, 0.9159], ["O", 0.3915, 0.9621, 0.6024], ["O", 0.4415, 0.3334, 0.657], ["Hf", 0.0182, 0.2364, 0.5255], ["N", 0.8945, 0.3688, 0.4889], ["O", 0.2994, 0.8331, 0.5072], ["N", 0.9991, 0.0388, 0.7372], ["N", 0.4662, 0.8019, 0.7327], ["Hf", 0.8617, 0.7402, 0.7338], ["O", 0.0573, 0.1543, 0.5901], ["O", 0.4944, 0.5139, 0.8162], ["O", 0.1019, 0.7923, 0.7103], ["O", 0.6455, 0.0747, 0.5701], ["Hf", 0.5591, 0.3768, 0.7761], ["Hf", 0.7499, 0.0057, 0.5167], ["Hf", 0.071, 0.6661, 0.7962], ["O", 0.5763, 0.8314, 0.6558], ["Hf", 0.5819, 0.8285, 0.8979], ["Hf", 0.8161, 0.4412, 0.7335], ["O", 0.6757, 0.9324, 0.8442], ["Hf", 0.0119, 0.29, 0.6336], ["O", 0.9031, 0.4356, 0.6699], ["O", 0.7102, 0.4253, 0.9372], ["O", 0.2705, 0.4402, 0.8435], ["Hf", 0.8267, 0.085, 0.7165], ["Hf", 0.2674, 0.434, 0.7739], ["N", 0.89, 0.8881, 0.4898], ["O", 0.0897, 0.9641, 0.6488], ["Al", 0.3299, 0.3559, 0.5381], ["O", 0.3826, 0.3628, 0.4839], ["O", 0.1828, 0.9495, 0.9471], ["O", 0.6308, 0.5953, 0.9931], ["O", 0.2039, 0.8522, 0.7914], ["N", 0.6594, 0.1375, 0.481], ["Hf", 0.5792, 0.8925, 0.7798], ["O", 0.7055, 0.7447, 0.7732], ["Hf", 0.8152, 0.2409, 0.8215]]}, "definitions": "The barrier for holes is the channel's valence edge less the insulator's, and that for electrons is the insulator's conduction edge less the channel's. By our own rule, the glass's valence edge passes over one filled level for every 20 anions, which in oxides usually puts it 0.2 to 0.7 eV under the highest, and with nitrogen can put it further. Its conduction edge passes over up to as many empty levels that are spread over fewer than ten atoms.", "run_times": ["r²SCAN and HSE06 on the channel's crystal in our DFT code (8 atoms): 49 s on 16 vCPUs (AMD EPYC).", "melt, quench and vibrations of the glass with PET-MAD, 6 runs (105 atoms): 884 to 3,028 s each on 4 vCPUs (AMD EPYC, Intel Xeon).", "r²SCAN relaxation of the glass in our DFT code, 6 runs (105 atoms): 165 to 512 s each on 16 vCPUs (AMD EPYC, Intel Xeon).", "levels of the glass in our DFT code, once with HSE06 and twice with dielectric-dependent PBE0, 6 runs (105 atoms): 536 to 952 s each on 16 vCPUs (AMD EPYC, Intel Xeon).", "melt and quench of the insulator on the channel with PET-MAD, 10 runs (225 atoms): 1,006 to 1,425 s each on 16 vCPUs (AMD EPYC, Intel Xeon).", "r²SCAN relaxation of the stack in our DFT code, 10 runs (225 atoms): 273 to 801 s each on 16 vCPUs (AMD EPYC, Intel Xeon)."]}